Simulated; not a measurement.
{"formula": "Sr2MnNbO6", "space_group": "C2/m", "property": "Bader charges", "method": {"name": "r²SCAN+U (U = 1.7 eV on Mn), with Bader's analysis of the density", "program": "our DFT code", "known_error": "In our tests on over 100 crystals, our DFT code's and VASP's mean charges of an element differed by 0.01 e in the median, and by about 0.3 e at most, in perchlorates, where our DFT code's match a calculation with all the electrons."}, "notes": ["A Bader charge is not an oxidation state: in a salt it's usually smaller, and in an alloy it also counts how the atoms share the space.", "Our own script averages the atoms' charges, and gives any maximum of the density on a bond between two like atoms of a non-metal or metalloid to those atoms.", "The remaining notes are on the crystal's structure and ground state.", "In our tests on oxides, the gap in r²SCAN with a U missed measured ones by 0.5 eV on average, and was about as often too wide as too narrow.", "r²SCAN+U can choose the wrong magnetic order, or give one to a crystal that really has none."], "structure": {"cell": {"a": 7.74, "b": 7.836, "c": 5.644, "beta": 132.85}, "sites": [["Sr", "4g", 0, 0.2473, 0], ["Mn", "2c", 0, 0, 0.5], ["Nb", "2d", 0, 0.5, 0.5], ["O", "4h", 0, 0.2463, 0.5], ["O", "4i", 0.2093, 0, 0.4276], ["O", "4i", 0.3013, 0, 0.0305]], "relaxed_in": "r²SCAN+U (U = 1.7 eV on Mn)", "starting_structure": "a calculated one from the Materials Project"}, "values": {"mean_charges_e": {"Sr": 1.63, "Mn": 1.86, "Nb": 2.83, "O": -1.33}, "mean_basin_volumes_Å3": {"Sr": 15.9, "Mn": 7.7, "Nb": 8.7, "O": 12.9}}, "ground_state": {"method": "r²SCAN+U", "program": "our DFT code", "energy_above_hull_meV_per_atom": 0, "magnetic_order": "antiferromagnetic"}, "run_times": {"this_property": ["Our DFT code, r²SCAN+U single point with Bader charges (20 atoms, 150 k-points, spin-polarised): 35 s on 16 vCPUs (AMD EPYC)."]}}